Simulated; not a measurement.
{"formula": "MgZn3Se4", "space_group": "P-43m", "property": "a dopant's or impurity's charge states, levels and formation energy", "of": {"defect": "Na on Zn's site"}, "series": ["Guests on Zn's site in MgZn3Se4 (P-43m)", "Na on Zn's site in different crystals"], "results": {"r²SCAN": {"method": {"name": "r²SCAN supercell at one k-point, searched from several starting structures in PBEsol, corrected for its size, and set against HSE06's band edges, with the energies of the states that are stable or nearly so from a larger supercell of 96 atoms", "program": "VASP 6.6.1 for the supercells and the alignment of the band edges, and our DFT code for the host's permittivities, gap in HSE06 and competing phases, with our own scripts for the search, the relaxations and the size correction", "known_error": "As it's run here, 23 levels of single acceptors were 0.20 eV from measured ones on average, or 48% of their mean depth, and mostly too deep. It gave no value for 1 more, which may be the harder ones. The tests of the method as it's run here weren't blind: the calculation, and our rules for which values count, were refined after results on those cases had been seen, though nothing was fitted to them. With earlier builds and no larger supercell, a blind test missed our pass mark on 15 acceptors, whose depths were 0.20 eV from measured ones on average (75% of the mean depth), and mostly too large. Localised holes have come out as much as 0.8 eV too deep, which for Zn in Ga₂O₃ was 108% of the measured depth. Formation energies were checked only for 8 interstitial 3d metals in Si, and were 0.43 eV (16%) from measured ones on average, and mostly too low.", "formation_energies": "They are VASP's, all raised by 0.05 eV, which is our DFT code's difference from it on single points at a charge of −1, each with its own elements. That is because VASP's PAW files here are lighter."}, "values": {"host_band_gap_in_HSE06_eV": 2.64, "stable_charges": [0, -1], "further_charges_may_be_stable": true, "transition_levels": [{"charges": "0/-1", "rests_on": "the carrier's orbital in the distorted cell without it, which avoids self-interaction", "above_valence_band_eV": 0.53, "below_conduction_band_eV": 2.11, "kind": "hole localised at the defect"}], "formation_energy_with_fermi_level_at_valence_band_top_eV": {"+1": 1.87, "0": 1.36, "-1": 1.89}, "formation_energy_with_fermi_level_in_mid_gap_eV": 0.57, "growth_for_these_energies": {"favours_the_defect": "most", "chemical_potentials_from_elements_at_0_K_eV": {"Na": -1.96, "Zn": -1.66}, "in_equilibrium_with": ["the phases into which the crystal would decompose, in its place", "solid NaSe₂ from the Materials Project", "solid ZnSe from the Materials Project", "solid Na₂Mg₂Se₃ from Alexandria", "solid MgSe from the Materials Project"]}, "unpaired_electrons": {"0": 1, "-1": 0}, "capture_of_a_carrier": {"charge_before": 0, "captures": "electron", "zero_phonon_line_eV": 2.11, "relaxation_energy_eV": 0.34, "mean_phonon_energy_meV": 24, "huang_rhys_factor": 13.7, "classical_barrier_to_nonradiative_capture_eV": 2.35, "emission_peak_if_radiative_eV": 1.78, "emission_width_at_300_K_eV": 0.32}}, "bader_charges": {"method": "Bader's partition of r²SCAN's density in our DFT code, on VASP's structures and spins, in units of e. They are usually much smaller than formal charges.", "by_the_cell's_charge": {"−1": {"guest": 0.82, "atom_that_it_replaces": 0.84, "nearest_neighbours": [{"element": "Se", "count": 4, "mean_charge": -1.17, "in_the_perfect_crystal": -1.04}]}}}, "second_code": {"method": "Our DFT code repeated the stable states in r²SCAN as single points on VASP's structures and spins, with its own PAW files and its own energies of the elements. It then searched each for a lower electronic state, with the spin free and the atoms held. The structures, the band edges, any change in a larger supercell and any hydrogen-like estimate are taken from the first calculation, so those aren't checked. For a localised carrier only the closed shell at its structure was repeated, since its energy is taken from that.", "levels_above_valence_band": {"(0/−1)": {"VASP_eV": 0.53, "dft_eV": 0.52, "difference_as_percent_of_the_gap": -0.2}}, "formation_energy_from_the_elements_in_mid_gap": {"VASP_eV": 0.21, "dft_eV": 0.26, "difference_as_percent": 22.8}, "search_by_charge": {"−1": "It found no state more than 0.05 eV lower."}}}, "HSE06": {"method": {"name": "HSE06 supercell at one k-point, with the atoms relaxed from where r²SCAN left them after a search in PBEsol, and corrected for its size, with r²SCAN's changes of energy in a larger supercell of 96 atoms", "program": "Our DFT code, after the semilocal runs in VASP 6.6.1, with our own scripts for the search, the relaxations and the size correction", "known_error": "As it's run here, 22 levels of single acceptors were 0.12 eV from measured ones on average, or 29% of their mean depth. It gave no value for 2 more, which may be the harder ones. The tests of the method as it's run here weren't blind: the calculation, and our rules for which values count, were refined after results on those cases had been seen, though nothing was fitted to them. It usually binds a localised hole less deeply than the study in r²SCAN does."}, "values": {"host_band_gap_eV": 2.64, "stable_charges": [1, 0, -1], "further_charges_may_be_stable": true, "transition_levels": [{"charges": "+1/0", "above_valence_band_eV": 0.03, "below_conduction_band_eV": 2.61}, {"charges": "0/-1", "above_valence_band_eV": 0.2, "below_conduction_band_eV": 2.44}], "capture_of_a_carrier": {"charge_before": 0, "captures": "electron", "zero_phonon_line_eV": 2.44, "relaxation_energy_eV": 0.35, "mean_phonon_energy_meV": 24, "huang_rhys_factor": 15.0, "classical_barrier_to_nonradiative_capture_eV": 3.06, "emission_peak_if_radiative_eV": 2.08, "emission_width_at_300_K_eV": 0.33}}}, "DD-RSH-CAM": {"method": {"name": "DD-RSH-CAM supercell at one k-point, with the atoms relaxed from where r²SCAN left them after a search in PBEsol, and corrected for its size, with r²SCAN's changes of energy in a larger supercell of 96 atoms", "program": "Our DFT code, after the semilocal runs in VASP 6.6.1, with our own scripts for the search, the relaxations and the size correction", "known_error": "As it's run here, 20 levels of single acceptors were 0.53 eV from measured ones on average, or 122% of their mean depth, and mostly too deep. We count that as a miss. It gave no value for 4 more, which may be the harder ones. The tests of the method as it's run here weren't blind: the calculation, and our rules for which values count, were refined after results on those cases had been seen, though nothing was fitted to them. Localised holes have come out over 1 eV too deep, which for Li in MgO is over 150% of the measured depth."}, "values": {"host_band_gap_eV": 3.37, "stable_charges": [1, 0, -1], "further_charges_may_be_stable": true, "transition_levels": [{"charges": "+1/0", "above_valence_band_eV": 0.35, "below_conduction_band_eV": 3.03}, {"charges": "0/-1", "above_valence_band_eV": 0.51, "below_conduction_band_eV": 2.87}], "capture_of_a_carrier": {"charge_before": 0, "captures": "electron", "zero_phonon_line_eV": 2.87, "relaxation_energy_eV": 0.44, "mean_phonon_energy_meV": 24, "huang_rhys_factor": 18.1, "classical_barrier_to_nonradiative_capture_eV": 3.36, "emission_peak_if_radiative_eV": 2.43, "emission_width_at_300_K_eV": 0.37}}}}, "agreement": "The functionals r²SCAN, HSE06 and DD-RSH-CAM agree that this defect can turn negative (an acceptor level), but not on whether it can also turn positive (a donor level): in r²SCAN it is stable at a charge of 0 and −1; in HSE06 and DD-RSH-CAM at +1, 0 and −1. A level counts here however deep it is, and needn't dope the crystal. Further charges may be stable in each. Of the levels that can be compared, (0/−1) differs most: r²SCAN, HSE06 and DD-RSH-CAM put it 20%, 8% and 15% of the way up their gaps, and differ by 12% of the gap. These results aren't independent: the hybrids start from r²SCAN's structures and spins, or from each other's, and try no other charge, and r²SCAN takes HSE06's band edges.", "formation_energy_from_the_elements_in_mid_gap": {"about": "The guest comes from its element at 0 K, and any atom that it replaces returns to its own, so no compound limits their chemical potentials. The Fermi level is in the middle of HSE06's gap, and each method has its own lowest charge there. The elements have r²SCAN's structures and magnetic orders in each method, but for weak moments and moves worth under 0.05 eV, and any change that r²SCAN found in a larger supercell is added in each. Unless it's noted otherwise, the r²SCAN and rev-vdW-DF2 values are VASP's, shifted by our DFT code's difference from it on single points in r²SCAN. The HSE06 value comes from the same code and supercells as its levels, with no dispersion forces. The rev-vdW-DF2 value comes from single points in VASP on r²SCAN's structures and spins, at each charge within 0.5 eV of the lowest in r²SCAN. HSE06's and rev-vdW-DF2's formation energies haven't been checked against measurements.", "r²SCAN": {"program": "VASP, shifted towards our DFT code", "charge": -1, "energy_eV": 0.26}, "HSE06": {"program": "our DFT code", "charge": -1, "energy_eV": 0.57, "by_charge_with_fermi_level_at_valence_band_top_eV": {"+1": 1.67, "0": 1.69, "−1": 1.89}}, "rev-vdW-DF2": {"program": "VASP, shifted towards our DFT code", "charge": -1, "energy_eV": 0.45}, "agreement": {"on_the_sign": "they agree", "spread_eV": 0.31, "spread_as_percent_of_the_mean_size": 73}}, "explaining_quantities": {"about": "These are for the first supercell, and the charges that came out stable, except those whose energy is only an estimate. Each functional relaxes from the last one's structure, and stops once it's predicted to gain under 8 meV more (16 in r²SCAN, after its first step), so distances may be a few hundredths of an Å off its own minimum, or still the last one's. One k-point can split bonds that should be equal, by as much as 6% for a soft centre in a narrow gap, and so a splitting of that size doesn't show a real distortion. A guest's move off its site may be false too. Orbitals are Kohn–Sham ones at the supercell's one k-point, which misses the band edges, and count from that functional's own valence-band top with no correction for the cell's charge, so they aren't transition levels. The nearest atoms needn't all be bonded.", "host_band_edges_on_r²SCAN's_structure_with_the_mean_potentials_aligned": {"r²SCAN": {"valence_band_top_eV": 0.0, "conduction_band_bottom_eV": 2.12}, "HSE06": {"valence_band_top_eV": -0.35, "conduction_band_bottom_eV": 2.29}}, "host_static_permittivity_in_r²SCAN_principal_values": [8.8, 8.8, 8.8], "r²SCAN": {"moments_and_shares": "within VASP's atomic spheres", "nearest_atoms_of_the_replaced_atom_Å": {"Se": [2.46, 2.46, 2.46, 2.46]}, "by_charge": {"0": {"nearest_atoms_Å": {"Se": [2.68, 2.69, 2.7, 2.84]}, "guest_off_its_site_Å": 0.12, "largest_move_of_a_host_atom_Å": 0.48, "percent_of_the_trapped_carrier_on_the_guest": 1}, "-1": {"no_atom_moved_in_this_functional": true, "nearest_atoms_Å": {"Se": [2.7, 2.7, 2.7, 2.7]}, "guest_off_its_site_Å": 0.02, "largest_move_of_a_host_atom_Å": 0.24, "the_cell's_moment_μB": 0, "highest_filled_orbital": {"eV": -0.09, "percent_on_the_guest": 1}, "lowest_empty_orbital": {"eV": 3.68, "percent_on_the_guest": 0}}}}, "HSE06": {"moments_and_shares": "Hirshfeld's and Voronoi's, in our DFT code", "nearest_atoms_of_the_replaced_atom_Å": {"Se": [2.47, 2.47, 2.47, 2.47]}, "by_charge": {"+1": {"nearest_atoms_Å": {"Se": [2.59, 2.59, 2.75, 2.78]}, "guest_off_its_site_Å": 0.76, "largest_move_of_a_host_atom_Å": 0.9, "the_cell's_moment_μB": 0, "highest_filled_orbital": {"eV": -0.12, "percent_on_the_guest": 5}, "lowest_empty_orbital": {"eV": 2.56, "percent_on_the_guest": 0}}, "0": {"nearest_atoms_Å": {"Se": [2.69, 2.69, 2.7, 2.85]}, "guest_off_its_site_Å": 0.14, "largest_move_of_a_host_atom_Å": 0.52, "the_cell's_moment_μB": 1, "moment_on_the_guest_μB": 0.03, "highest_filled_orbital": {"eV": -0.23, "percent_on_the_guest": 3}, "lowest_empty_orbital": {"eV": 0.25, "percent_on_the_guest": 5}}, "-1": {"nearest_atoms_Å": {"Se": [2.68, 2.68, 2.68, 2.68]}, "guest_off_its_site_Å": 0.02, "largest_move_of_a_host_atom_Å": 0.23, "the_cell's_moment_μB": 0, "highest_filled_orbital": {"eV": -0.14, "percent_on_the_guest": 4}, "lowest_empty_orbital": {"eV": 4.27, "percent_on_the_guest": 0}}}}, "DD-RSH-CAM": {"moments_and_shares": "Hirshfeld's and Voronoi's, in our DFT code", "nearest_atoms_of_the_replaced_atom_Å": {"Se": [2.47, 2.47, 2.47, 2.47]}, "by_charge": {"+1": {"nearest_atoms_Å": {"Se": [2.57, 2.57, 2.73, 2.76]}, "guest_off_its_site_Å": 0.76, "largest_move_of_a_host_atom_Å": 0.91, "the_cell's_moment_μB": 0, "highest_filled_orbital": {"eV": -0.09, "percent_on_the_guest": 5}, "lowest_empty_orbital": {"eV": 3.15, "percent_on_the_guest": 1}}, "0": {"nearest_atoms_Å": {"Se": [2.66, 2.67, 2.68, 2.86]}, "guest_off_its_site_Å": 0.15, "largest_move_of_a_host_atom_Å": 0.53, "the_cell's_moment_μB": 1, "moment_on_the_guest_μB": 0.03, "highest_filled_orbital": {"eV": -0.21, "percent_on_the_guest": 4}, "lowest_empty_orbital": {"eV": 0.83, "percent_on_the_guest": 6}}, "-1": {"nearest_atoms_Å": {"Se": [2.66, 2.66, 2.66, 2.66]}, "guest_off_its_site_Å": 0.02, "largest_move_of_a_host_atom_Å": 0.21, "the_cell's_moment_μB": 0, "highest_filled_orbital": {"eV": -0.11, "percent_on_the_guest": 4}, "lowest_empty_orbital": {"eV": 4.98, "percent_on_the_guest": 0}}}}}, "structure": {"host": {"relaxed_in": "r²SCAN", "relaxed_by": "our DFT code", "cell": {"a": 5.738}, "sites": [["Mg", "1a", 0, 0, 0], ["Zn", "3c", 0, 0.5, 0.5], ["Se", "4e", 0.2562, 0.2562, 0.2562]], "starting_structure": "an ordered model of a disordered alloy, made by putting other elements into a structure from the Materials Project or the Crystallography Open Database and relaxing it with the learned potential PET-OMat"}, "defect_in_r²SCAN": {"supercell_vectors_Å": [[-5.738, -5.738, 5.738], [-5.738, 5.738, 5.738], [-5.738, 0.0, -11.475]], "the_16_nearest_atoms_from_the_guest_by_charge_Å": {"0": [["Se", -1.63, 1.57, -1.44], ["Se", -1.62, -1.46, 1.58], ["Se", 1.58, 1.54, 1.56], ["Se", 1.73, -1.6, -1.58], ["Mg", -0.13, -2.87, -2.85], ["Mg", -0.07, 2.98, -2.79], ["Zn", -2.97, 0.12, -2.81], ["Mg", -0.06, -2.81, 2.98], ["Zn", -2.97, -2.82, 0.13], ["Zn", 2.95, 0.12, -2.87], ["Zn", 2.87, 2.97, 0.12], ["Zn", 2.95, -2.9, 0.14], ["Zn", 2.88, 0.11, 2.99], ["Mg", 0.03, 2.94, 2.94], ["Zn", -2.93, 0.01, 2.95], ["Zn", -2.93, 2.95, 0.03]], "-1": [["Se", -1.61, 1.51, -1.55], ["Se", -1.59, -1.57, 1.51], ["Se", 1.61, -1.56, -1.51], ["Se", 1.62, 1.52, 1.53], ["Mg", 0.03, 2.88, 2.88], ["Zn", -2.9, -0.07, 2.86], ["Mg", -0.01, 2.88, -2.89], ["Zn", -2.9, 2.88, -0.05], ["Zn", 2.92, -0.07, -2.87], ["Zn", 2.92, 2.88, 0.03], ["Zn", -2.9, 0.01, -2.9], ["Zn", 2.92, 0.01, 2.89], ["Mg", 0.03, -2.92, -2.89], ["Mg", -0.01, -2.92, 2.89], ["Zn", -2.91, -2.94, 0.04], ["Zn", 2.93, -2.94, -0.05]]}}}, "notes": {"on all the methods": ["Charges from +3 to −1 were calculated, in a supercell of 48 atoms whose images lie 9.9 Å apart. There, at one mean-value k-point, away from Γ, VASP relaxed 42 defect structures with PBEsol, and then, with r²SCAN, the best at each charge that the defect held. A relaxation stops, often at its first step in the second functional, once it is predicted to gain under 4 meV more in the first or 8 meV in the second (16 after its first step), and that gain is counted. One that runs out of steps may have up to 50 meV left. The size correction (after Kumagai and Oba) uses a static permittivity of 8.8. Of the structures in PBEsol, 20 began from random distortions, at charges of +1, 0 and −1. Where PBEsol left other forms near the best there, the lowest few were relaxed in r²SCAN too. Last, five in PBEsol began from the best structure of a nearby charge. That stage found no clearly lower state that is counted.", "Only the nearest neighbours are listed, so longer bonds may be left out.", "Every value leaves out spin–orbit coupling, which in r²SCAN narrows the host's gap by 0.12 eV (6%).", "The host was relaxed with its symmetry kept. On a coarser k-mesh that both codes took, VASP's gap with the supercell's PAW files differs from our DFT code's in HSE06 by −0.017 eV (−0.7%), and in DD-RSH-CAM by −0.040 eV (−1.2%).", "DD-RSH-CAM's share of exact exchange comes from the electronic permittivity in r²SCAN, and wasn't made self-consistent. Fitted to the screening in the random-phase approximation on r²SCAN's bands, its inverse range is 1.21 Å⁻¹.", "The search can still miss a lower structure. In 91 settled defects of a random sample, twelve further random starting structures at each charge that they held lowered the least energy at some Fermi level by over 0.1 eV in 11, in r²SCAN's first supercell. The median of those falls was 0.4 eV (17% of the gap), and the largest 1.9 eV. Counting unstable charges too, 27 of 424 states fell by over 0.1 eV. This record's values include no such further random structures.", "To scale any error here, 0.1 eV is 3.8% of this crystal's gap in HSE06. The tests and other runs of ours that the methods' notes cite mostly used earlier builds of the programs."], "on r²SCAN": ["Aligned by the mean electrostatic potential, HSE06's valence-band top lies 0.35 eV below r²SCAN's, and its conduction-band bottom 0.17 eV above r²SCAN's, whose gap is 2.12 eV with the supercell's settings. Unless it is said below, a deep level stays put while those edges move, so its depth changes by that edge's shift.", "With r²SCAN, VASP also relaxed the states that are stable or nearly so in a larger supercell, of 96 atoms whose images lie 14.1 Å apart, and corrected them likewise. That changed their energies by −0.04 eV at 0 with the hole trapped and 0.00 eV at −1. The results include those changes, while the structures and the relaxation that follows a capture are the first cell's. Any other charge takes the change of the nearest one that was repeated without a trapped carrier. Counting from the valence-band top, the first cell alone gave (0/−1) at 0.49 eV.", "At the level (0/−1) the hole is localised on a single Se (one with 1 Mg, 1 Na and 2 Zn neighbours). Its energy is taken from the orbital that it empties, in the distorted cell with that orbital filled, since r²SCAN would spread it out, and moves with the valence-band top from r²SCAN to HSE06. It isn't known whether the defect can turn positive, since no starting structure put a second hole into the first one's distortion.", "At a charge of −1, it has 4 Se at 2.70 Å, where Zn had 4 Se at 2.46 Å. At a charge of 0 the defect has the localised hole. 56% of its orbital is on one Se, with 12% in all on two more Se nearby. The first Se's 2 bonds to Zn, of 2.41 Å, lengthen by 0.07 Å, its bond to Mg, of 2.49 Å, lengthens by 0.09 Å, and its bond to Na, of 2.70 Å, lengthens by 0.14 Å. The Se moves 0.23 Å relative to those neighbours.", "At a charge of +1 it or the atoms near it can rearrange, but the best such structure that was found misses being stable by 0.51 eV where it comes nearest: it has 4 Se at 2.59 to 2.78 Å, where Zn had 4 Se at 2.46 Å, and lies 0.7 Å off the site, and 2 Se atoms have moved 0.9 Å off their sites, and two Se have formed a bond of 2.43 Å.", "These energies put the crystal 14 meV per atom above its competing phases of other formulas, which is within the functional's error, so it is taken as level with them, which narrows the chemical potentials' range or fixes them.", "At a charge of 0 the defect can capture an electron from the conduction-band bottom, which frees 2.11 eV. The atoms then move, by 3.4 amu^½ Å in mass-weighted distance, and give 0.34 eV to phonons, so the emission peaks at 1.78 eV. Of that relaxation, 0.11 eV is the correction for the cell's size, mostly for the ions' polarisation beyond it. The motion and its forces are only those within the cell. By the forces that set off that motion, the phonons' mean energy is 24 meV, and so the Huang–Rhys factor is 14. That makes the band 0.21 eV wide at half its height in the cold, and 0.32 eV at 300 K. The two states' parabolas cross 2.4 eV up, which is the classical barrier to capture without light. Any error in HSE06's gap passes into these energies. Stiff modes rule the phonons' mean energy, so the Huang–Rhys factor is a lower bound. In our tests of an earlier version of this method in GaN, emission peaks were 0.15 to 0.9 eV too low, or 4 to 26% of its gap.", "With the Fermi level less than 0.75 eV below the conduction-band bottom its energy is below zero, so it would form until it had pushed the Fermi level back.", "HSE06 often makes so wide a gap too narrow, by a few tenths of an eV or, in the widest, by over 2 eV, so levels may lie further from one edge or both than is given, and one just inside the true gap may be missed. The edges' error also passes into the formation energies of charged states, and of those with a shallow or localised carrier.", "The chemical potentials rest on energies at 0 K in r²SCAN, by our DFT code, of the elements, the host and any competing phases, each relaxed within its symmetry and searched for lower magnetic states in small cells. Those phases were picked from lists of known and predicted crystals by earlier calculations and learned potentials' estimates, so one may have been missed. Unmeasured cells that seem to be only the host with a little of the guest weren't counted.", "The potentials depend on a compound of which our lists have no measured structure. If it isn't really so stable, the defect would usually cost less."], "on HSE06": ["Our DFT code then relaxed the perfect cell and five of the defect's structures in HSE06, on the same lattice. The perfect cell's atoms moved by up to 0.01 Å, which gained 0.00 eV, and the defect's structures were given the same moves beforehand. The valence-band top and the gap of 2.64 eV are HSE06's by our DFT code for the crystal's own cell, whose atoms were relaxed likewise, but on a k-mesh and with its symmetry kept. That hardly changed the gap.", "At each structure's end our DFT code searched for a lower electronic state, with the net spin free. The atoms were held in that search, so it can miss a state that is lower only once they have moved. For the states that count it found none more than 0.03 eV lower.", "With r²SCAN, VASP also relaxed the states that are stable or nearly so in a larger supercell, of 96 atoms whose images lie 14.1 Å apart, and corrected them likewise. That changed their energies by −0.04 eV at 0 and 0.00 eV at −1. HSE06 wasn't run in that cell, and its energies at those charges are given the same changes. Any other charge takes the change of the nearest one that was repeated without a trapped carrier. Where its own hole is spread and not trapped, that state takes the change of the one without it.", "As the Fermi level rises through the gap, the defect's charge goes from +1 to 0, then −1. (+1/0) lies 0.03 eV above the valence-band top and 2.61 eV below the conduction-band bottom. (0/−1) lies 0.20 eV above the valence-band top and 2.44 eV below the conduction-band bottom.", "Counting from the valence-band top, the study from r²SCAN's energies, in the same gap, has (0/−1) at 0.53 eV. That study's energy at a charge of 0 isn't plain r²SCAN's, whose self-interaction tends to spread a carrier. The trapped hole's energy is taken from its orbital, as calculated in the same structure without that carrier.", "At a charge of −1, it has 4 Se at 2.68 Å, where Zn had 4 Se at 2.47 Å. At a charge of 0, with one unpaired electron and 50% of the atoms' spin on one Se, it has 4 Se at 2.69 to 2.85 Å, where Zn had 4 Se at 2.47 Å. At a charge of +1, it has 4 Se at 2.59 to 2.78 Å, where Zn had 4 Se at 2.47 Å, and lies 0.8 Å off the site, and 2 Se atoms have moved 0.9 Å off their sites, and two Se have formed a bond of 2.39 Å.", "The defect's own relaxation in HSE06 gained 0.01 eV at +1, 0.01 eV at 0 and 0.01 eV at −1. With self-interaction taken out, the study in r²SCAN traps a hole 0.53 eV from the valence-band top, at a charge of 0. Methods can differ by half an eV or more on such a carrier, even on one structure.", "At a charge of 0 the defect can capture an electron from the conduction-band bottom, which frees 2.44 eV. The atoms then move, by 3.7 amu^½ Å in mass-weighted distance, and give 0.35 eV to phonons, so the emission peaks at 2.08 eV. Of that relaxation, 0.11 eV is the correction for the cell's size, mostly for the ions' polarisation beyond it. The motion and its forces are only those within the cell. By the forces that set off that motion, the phonons' mean energy is 24 meV, and so the Huang–Rhys factor is 15. That makes the band 0.22 eV wide at half its height in the cold, and 0.33 eV at 300 K. The two states' parabolas cross 3.1 eV up, which is the classical barrier to capture without light. Any error in HSE06's gap passes into these energies. Stiff modes rule the phonons' mean energy, so the Huang–Rhys factor is a lower bound. This hybrid's light, as it's calculated here, wasn't checked against measurement.", "These further numbers aren't settled. A state at a charge of +2 isn't counted, since a carrier is held only weakly or loosely, and a distortion that wasn't calculated might trap it. If it is counted, then by HSE06's own states, at +2, +1, 0 and −1, the uncounted state at a charge of +2 misses being stable by 0.32 eV. The energy of so spread a hole depends on the cell. At its one k-point, the perfect crystal's highest filled level lies 0.44 eV below the valence-band top, and the hole gains up to 0.12 eV by exchange with itself.", "No starting structure put a second hole into the first one's distortion, so a state with two may lie lower than any here, which would deepen its level or add one.", "The charge 0 is stable by only 0.09 eV, which is within this method's error, so it may not be stable at all. The level (+1/0) lies so near the valence-band top that the charge +1 may not be stable. HSE06 often makes so wide a gap too narrow, by a few tenths of an eV or, in the widest, by over 2 eV, so levels may lie further from one edge or both than is given, and one just inside the true gap may be missed.", "The search can miss holes that are trapped on separate anions, and the hybrid was given a further start for them only where its notes say so, on one choice of atoms. So a state with several holes may lie lower than any here, by some tenths of an eV or more, which would move or add levels on the valence band's side.", "This Na has no valence electron left to give once the defect's charge is −1, so at +1 the further holes are on the host's atoms."], "on DD-RSH-CAM": ["Our DFT code then relaxed the perfect cell and five of the defect's structures in DD-RSH-CAM, on the same lattice. The perfect cell's atoms moved by up to 0.02 Å, which gained 0.04 eV, and the defect's structures were given the same moves beforehand. The valence-band top and the gap of 3.37 eV are DD-RSH-CAM's by our DFT code for the crystal's own cell, whose atoms were relaxed likewise, but on a k-mesh and with its symmetry kept. That widened the gap by 0.01 eV. DD-RSH-CAM's share of exact exchange falls from 100% at short range to 17% at long range, which is the inverse of the crystal's electronic permittivity, and is half way between at 0.4 Å.", "At each structure's end our DFT code searched for a lower electronic state, with the net spin free. The atoms were held in that search, so it can miss a state that is lower only once they have moved. For the states that count it found none more than 0.03 eV lower.", "With r²SCAN, VASP also relaxed the states that are stable or nearly so in a larger supercell, of 96 atoms whose images lie 14.1 Å apart, and corrected them likewise. That changed their energies by −0.04 eV at 0 and 0.00 eV at −1. DD-RSH-CAM wasn't run in that cell, and its energies at those charges are given the same changes. Any other charge takes the change of the nearest one that was repeated without a trapped carrier. Where its own hole is spread and not trapped, that state takes the change of the one without it.", "As the Fermi level rises through the gap, the defect's charge goes from +1 to 0, then −1. (+1/0) lies 0.35 eV above the valence-band top and 3.03 eV below the conduction-band bottom. (0/−1) lies 0.51 eV above the valence-band top and 2.87 eV below the conduction-band bottom.", "Counting from the valence-band top, the study from r²SCAN's energies, in HSE06's gap of 2.6 eV, has (0/−1) at 0.53 eV. That puts (0/−1) 2.11 eV below HSE06's conduction-band bottom. That study's energy at a charge of 0 isn't plain r²SCAN's, whose self-interaction tends to spread a carrier. The trapped hole's energy is taken from its orbital, as calculated in the same structure without that carrier.", "At a charge of −1, it has 4 Se at 2.66 Å, where Zn had 4 Se at 2.47 Å. At a charge of 0, with one unpaired electron and 59% of the atoms' spin on one Se, it has 4 Se at 2.66 to 2.86 Å, where Zn had 4 Se at 2.47 Å. At a charge of +1, it has 4 Se at 2.57 to 2.76 Å, where Zn had 4 Se at 2.47 Å, and lies 0.8 Å off the site, and 2 Se atoms have moved 0.9 Å off their sites, and two Se have formed a bond of 2.36 Å.", "The defect's own relaxation in DD-RSH-CAM gained 0.11 eV at +2, 0.02 eV at +1, 0.02 eV at 0 and 0.01 eV at −1. With self-interaction taken out, the study in r²SCAN traps a hole 0.53 eV from the valence-band top, at a charge of 0. Methods can differ by half an eV or more on such a carrier, even on one structure.", "At a charge of 0 the defect can capture an electron from the conduction-band bottom, which frees 2.87 eV. The atoms then move, by 4.1 amu^½ Å in mass-weighted distance, and give 0.44 eV to phonons, so the emission peaks at 2.43 eV. Of that relaxation, 0.12 eV is the correction for the cell's size, mostly for the ions' polarisation beyond it. The motion and its forces are only those within the cell. By the forces that set off that motion, the phonons' mean energy is 24 meV, and so the Huang–Rhys factor is 18. That makes the band 0.24 eV wide at half its height in the cold, and 0.37 eV at 300 K. The two states' parabolas cross 3.4 eV up, which is the classical barrier to capture without light. Any error in DD-RSH-CAM's gap passes into these energies. Stiff modes rule the phonons' mean energy, so the Huang–Rhys factor is a lower bound. This hybrid's light, as it's calculated here, wasn't checked against measurement.", "No starting structure put a second hole into the first one's distortion, so a state with two may lie lower than any here, which would deepen its level or add one.", "The charge 0 is stable by only 0.08 eV, which is within this method's error, so it may not be stable at all.", "The search can miss holes that are trapped on separate anions, and the hybrid was given a further start for them only where its notes say so, on one choice of atoms. So a state with several holes may lie lower than any here, by some tenths of an eV or more, which would move or add levels on the valence band's side.", "This Na has no valence electron left to give once the defect's charge is −1, so at +1 the further holes are on the host's atoms."]}, "run_times": ["HSE06 single point, with a search for lower states, in our DFT code, 2 runs (48 atoms): 79 to 133 s each on 8 vCPUs (AMD EPYC, Intel Xeon).", "HSE06 relaxation, with a search for lower states, in our DFT code, 6 runs (48 atoms): 66 to 1,140 s each on 8 vCPUs (AMD EPYC, Intel Xeon).", "HSE06 band edges of the host in our DFT code (8 atoms): 8 s on 16 vCPUs (AMD EPYC).", "HSE06 relaxation of the host's own cell in our DFT code (8 atoms): 14 s on 8 vCPUs (AMD EPYC).", "HSE06 band edges of the host in our DFT code (8 atoms): 13 s on 8 vCPUs (AMD EPYC).", "DD-RSH-CAM single point, with a search for lower states, in our DFT code, 2 runs (48 atoms): 72 to 152 s each on 8 vCPUs (AMD EPYC).", "DD-RSH-CAM relaxation, with a search for lower states, in our DFT code, 6 runs (48 atoms): 115 to 2,969 s each on 8 vCPUs (AMD EPYC, Intel Xeon).", "DD-RSH-CAM band edges of the host in our DFT code (8 atoms): 13 s on 16 vCPUs (AMD EPYC).", "DD-RSH-CAM relaxation of the host's own cell in our DFT code (8 atoms): 32 s on 8 vCPUs (Intel Xeon).", "DD-RSH-CAM band edges of the host in our DFT code (8 atoms): 18 s on 8 vCPUs (Intel Xeon).", "HSE06 single point of a reference in our DFT code, 2 runs (1 to 2 atoms): 14 to 15 s each on 8 vCPUs (AMD EPYC).", "r²SCAN single point, with a search for lower states, in our DFT code, 3 runs (48 atoms): 36 to 91 s each on 8 vCPUs (AMD EPYC, Intel Xeon).", "r²SCAN single point of a reference in our DFT code, 2 runs (1 to 2 atoms): 3 to 4 s each on 8 vCPUs (AMD EPYC)."]}